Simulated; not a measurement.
{"formula": "Zr2Ge", "space_group": "I4/mmm", "property": "Bader charges", "method": {"name": "r²SCAN, with Bader's analysis of the density", "program": "our DFT code", "known_error": "In our tests on over 100 crystals, our DFT code's and VASP's mean charges of an element differed by 0.01 e in the median, and by about 0.3 e at most, in perchlorates, where our DFT code's match a calculation with all the electrons."}, "notes": ["Sites are numbered by element in the order of the structure's list, and are given only where an element's atoms differ by 0.05 e or more.", "A Bader charge is not an oxidation state: in a salt it's usually smaller, and in an alloy it also counts how the atoms share the space.", "Our own script averages the atoms' charges, and gives any maximum of the density on a bond between two like atoms of a non-metal or metalloid to those atoms.", "Electrons between the atoms, as in an electride, count as an atom's unless the density has a maximum there."], "caution": "The crystal's structure or ground state is in some doubt; see the notes after the results.", "structure": {"cell": {"a": 3.937, "c": 15.483}, "sites": [["Zr", "4c", 0, 0.5, 0], ["Zr", "4e", 0, 0, 0.1803], ["Ge", "4e", 0, 0, 0.3612]], "relaxed_in": "r²SCAN", "starting_structure": "a calculated one from the Alexandria database"}, "values": {"mean_charges_e": {"Zr": 0.96, "Ge": -1.92}, "charges_of_unlike_sites_e": {"Zr1": 0.58, "Zr2": 1.34}, "mean_basin_volumes_Å3": {"Zr": 17.1, "Ge": 25.8}}, "ground_state": {"method": "r²SCAN", "program": "our DFT code", "energy_above_hull_meV_per_atom": 57, "magnetic_order": "none"}, "notes_on_the_results": {"notes": ["The remaining notes are on the crystal's structure and ground state.", "The crystal lies 57 meV per atom above another structure of this formula, one built by analogy with a form of Hf₂Ge, in space group I4/mcm."]}, "run_times": {"this_property": ["Our DFT code, r²SCAN single point with Bader charges (6 atoms, 800 k-points): 12 s on 4 vCPUs (AMD EPYC)."]}}